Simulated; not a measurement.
{"material": "amorphous Al₅₂Si₄₈ oxide", "family": "silicate glasses and oxynitrides", "design": {"base": "Al", "second": "Si", "second_percent": 48, "third": null, "third_percent": 0, "fourth": null, "fourth_percent": 0, "nitrogen": 0}, "nominal_atomic_percent": {"Al": 18.98, "O": 63.5, "Si": 17.52}, "method": "One cell of this glass, which learned potentials quenched from the melt and DFT then relaxed. One cell's values scatter about the glass's. Springs kept the hot anions from pairing. So fast a quench leaves more disorder than a real glass has, and the composition may really crystallise or unmix. VASP then calculated the cells in r²SCAN+rVV10 at one k-point, without spin. A cell counts as relaxed if no force is over 0.15 eV/Å. A learned potential proposes how the ions follow a strain or a field, and directions in which it slides are pinned. That can leave one cell's modulus a fifth too high. The moduli are Voigt's averages, an upper bound. Neighbours are counted within 1.32 times the cation's usual distance to its three nearest anions, and their means are over the cations. The mean bond length averages each kind of bond's median. The formation energy is from the elements' crystals and molecules, whose runs had their own cutoff and k-meshes, with no correction. The electrons' responses are plain r²SCAN's. The spectrum is of independent electrons on a finer mesh, with the empty bands raised by HSE06's shift. Tauc's line is fitted where α is 30,000 to 200,000 per cm, and no gap is given where it ends well below the cells' lowest transitions. The index is at 633 nm, from ε∞ in a finite field, with that spectrum's dispersion.", "check_against_measurements": {"summary": "Against measurements on dense films and bulk glasses of oxides and oxynitrides, this method's mean error, and its root-mean-square error in a change, were: density 1% low and 5% (45 cases); Young's modulus 18% low and 21% (29 cases); index 1% high and 3% (34 cases); dielectric constant κ 3% low and 37% (76 cases); Tauc gap 13% low and 23% (31 cases, and 1 with no value). Over amorphous materials of all sorts, they were 1% high and 2% for 50 bond lengths, and 1% high and 13% for 53 coordination numbers. No formation energy or thermal conductivity was compared.", "properties": {"density": {"bar": "met", "least_change_taken_as_resolved": "12%"}, "Young's modulus": {"bar": "missed, with an error in a change of 21% (23% among films), against a bar of 11% and 64% for predicting no change", "least_change_taken_as_resolved": "26%"}, "refractive index": {"bar": "missed, with an error in a change of 4.1% among films, against a bar of 3.5% and 19% for predicting no change", "least_change_taken_as_resolved": "7%"}, "dielectric constant κ": {"bar": "missed, with an error in a change of 37% (45% among films), against a bar of 15% and 90% for predicting no change", "least_change_taken_as_resolved": "45%"}, "Tauc gap": {"bar": "missed, with an error in a change of 23%, against a bar of 9% and 39% for predicting no change", "least_change_taken_as_resolved": "26%"}, "mean bond length": {"bar": "missed, with an error in a change of 2.7% among films, against a bar of 2% and 22% for predicting no change", "least_change_taken_as_resolved": "4%"}, "mean coordination number": {"bar": "missed, with an error in a change of 13% (15% among films), against a bar of 10% and 69% for predicting no change", "least_change_taken_as_resolved": "17%"}}}, "atoms_in_the_cell": {"Al": 18, "O": 61, "Si": 17}, "density_g_per_cm3": 2.777, "youngs_modulus_gpa": 93.703, "mean_coordination": 4.229, "mean_bond_length_angstrom": 1.725, "formation_energy_ev_per_atom": -3.044, "static_dielectric_constant": 6.348, "refractive_index": 1.591, "tauc_gap_ev": 6.272, "bulk_modulus_gpa": 58.944, "shear_modulus_gpa": 37.935, "electronic_dielectric_constant": 2.5, "hse06_gap_between_levels_at_gamma_ev": 5.946, "failures": [], "structure_from_the_learned_potential": {"cubic_cell_side_angstrom": 10.526, "positions_angstrom": {"Al": [[7.163, 1.313, 2.676], [0.377, 9.692, 1.28], [0.498, 9.596, 8.897], [10.401, 7.06, 6.601], [3.428, 5.37, 9.419], [8.327, 5.569, 3.059], [1.263, 4.221, 6.994], [3.694, 10.461, 8.304], [5.189, 7.318, 6.293], [2.915, 8.316, 0.158], [6.935, 1.318, 7.986], [7.854, 9.074, 1.477], [2.202, 6.903, 7.861], [3.394, 5.561, 5.455], [8.886, 5.124, 8.704], [10.084, 3.928, 1.021], [4.225, 2.603, 6.547], [4.79, 1.748, 3.965]], "O": [[5.635, 0.04, 8.466], [1.853, 0.235, 8.768], [8.328, 2.088, 3.606], [7.774, 0.994, 9.434], [3.281, 9.553, 6.881], [6.978, 4.829, 3.769], [1.037, 5.855, 6.184], [1.615, 2.752, 9.672], [3.281, 6.348, 3.927], [1.132, 2.455, 7.144], [3.027, 3.962, 6.146], [3.125, 7.111, 9.417], [1.248, 7.875, 3.642], [9.228, 2.553, 0.468], [9.502, 4.212, 2.708], [7.205, 8.787, 3.057], [8.098, 10.105, 5.299], [9.337, 6.787, 3.752], [0.736, 7.923, 7.944], [10.176, 10.307, 7.432], [5.271, 5.632, 5.582], [3.422, 2.081, 0.807], [9.992, 8.456, 5.514], [3.276, 4.593, 0.378], [3.482, 1.747, 7.994], [8.173, 8.898, 7.587], [1.17, 3.631, 1.462], [9.174, 8.101, 0.704], [2.001, 5.164, 8.364], [5.685, 2.344, 2.385], [5.931, 8.596, 5.383], [0.477, 2.075, 3.509], [9.854, 9.284, 2.733], [6.123, 0.414, 3.844], [3.205, 7.998, 1.821], [9.802, 4.074, 7.64], [1.757, 0.218, 4.825], [6.159, 7.222, 7.704], [9.756, 3.482, 5.259], [3.544, 9.017, 4.278], [1.243, 8.832, 10.485], [4.029, 9.513, 9.867], [5.346, 3.103, 5.076], [8.869, 6.458, 7.29], [7.775, 6.039, 1.491], [9.715, 5.357, 10.405], [5.751, 2.653, 7.727], [4.866, 4.904, 8.605], [7.478, 4.27, 6.247], [1.532, 0.164, 2.092], [8.07, 0.39, 1.434], [8.209, 1.86, 6.905], [10.058, 0.019, 10.374], [5.695, 3.103, 10.372], [5.529, 0.619, 0.627], [3.477, 6.927, 6.636], [7.49, 4.174, 8.946], [3.17, 1.835, 3.356], [7.962, 6.726, 9.424], [6.67, 8.927, 0.106], [4.191, 0.978, 5.546]], "Si": [[1.749, 1.076, 3.397], [5.011, 2.121, 0.894], [8.779, 3.315, 6.552], [6.314, 4.454, 5.141], [6.8, 9.516, 4.424], [8.687, 6.627, 0.355], [9.125, 9.636, 6.457], [8.823, 1.076, 0.078], [7.679, 7.431, 7.966], [9.677, 2.901, 3.756], [2.372, 3.285, 0.502], [10.205, 8.123, 3.795], [1.866, 1.831, 8.384], [2.862, 7.796, 3.377], [5.951, 3.804, 8.934], [5.629, 9.971, 10.052], [3.166, 10.158, 5.393]]}}, "structure_relaxed_by_dft": {"cubic_cell_side_angstrom": 10.506, "positions_angstrom": {"Al": [[7.148, 1.317, 2.682], [0.363, 9.654, 1.269], [0.493, 9.574, 8.88], [10.372, 7.041, 6.568], [3.419, 5.362, 9.401], [8.31, 5.567, 3.052], [1.257, 4.21, 6.982], [3.685, 10.439, 8.294], [5.172, 7.305, 6.304], [2.911, 8.3, 0.155], [6.926, 1.298, 7.956], [7.847, 9.058, 1.485], [2.187, 6.889, 7.84], [3.384, 5.546, 5.446], [8.873, 5.126, 8.692], [10.071, 3.927, 1.022], [4.218, 2.599, 6.538], [4.774, 1.744, 3.959]], "O": [[5.626, 0.033, 8.438], [1.853, 0.228, 8.76], [8.301, 2.1, 3.619], [7.75, 0.993, 9.417], [3.264, 9.529, 6.872], [6.957, 4.832, 3.754], [1.039, 5.842, 6.167], [1.598, 2.746, 9.661], [3.275, 6.319, 3.913], [1.122, 2.444, 7.127], [3.02, 3.951, 6.138], [3.116, 7.1, 9.392], [1.246, 7.859, 3.624], [9.212, 2.556, 0.468], [9.481, 4.214, 2.705], [7.176, 8.76, 3.053], [8.081, 10.093, 5.281], [9.312, 6.782, 3.767], [0.72, 7.901, 7.921], [10.166, 10.304, 7.423], [5.265, 5.625, 5.589], [3.412, 2.071, 0.8], [9.982, 8.458, 5.502], [3.274, 4.587, 0.381], [3.478, 1.748, 7.986], [8.159, 8.897, 7.566], [1.173, 3.632, 1.48], [9.189, 8.106, 0.71], [1.989, 5.153, 8.353], [5.672, 2.339, 2.383], [5.915, 8.583, 5.396], [0.46, 2.053, 3.482], [9.819, 9.285, 2.737], [6.104, 0.415, 3.845], [3.218, 7.975, 1.808], [9.791, 4.072, 7.634], [1.737, 0.209, 4.821], [6.135, 7.218, 7.722], [9.766, 3.482, 5.253], [3.538, 8.999, 4.263], [1.239, 8.805, 10.456], [4.027, 9.486, 9.848], [5.332, 3.098, 5.063], [8.837, 6.447, 7.249], [7.768, 6.054, 1.486], [9.713, 5.35, 10.39], [5.751, 2.638, 7.701], [4.839, 4.877, 8.569], [7.474, 4.255, 6.227], [1.527, 0.138, 2.082], [8.051, 0.395, 1.439], [8.212, 1.843, 6.889], [10.034, 0.017, 10.35], [5.692, 3.081, 10.344], [5.519, 0.606, 0.626], [3.463, 6.914, 6.619], [7.47, 4.193, 8.93], [3.156, 1.821, 3.349], [7.995, 6.74, 9.401], [6.68, 8.904, 0.104], [4.178, 0.975, 5.54]], "Si": [[1.736, 1.057, 3.384], [5.001, 2.109, 0.891], [8.778, 3.306, 6.54], [6.301, 4.447, 5.129], [6.777, 9.495, 4.422], [8.698, 6.629, 0.358], [9.117, 9.64, 6.44], [8.803, 1.078, 0.079], [7.665, 7.429, 7.947], [9.66, 2.904, 3.749], [2.366, 3.281, 0.509], [10.187, 8.12, 3.792], [1.858, 1.823, 8.373], [2.864, 7.77, 3.363], [5.939, 3.792, 8.909], [5.629, 9.942, 10.027], [3.154, 10.134, 5.383]]}}, "run_times": ["melt and quench on the learned potential PET-MAD-S 1.6 (with VASP's single points, to correct its pressure), 6 runs (96 to 104 atoms): 4,679 to 5,391 s each on 4 vCPUs (AMD EPYC).", "r²SCAN+rVV10 relaxation in VASP, 6 runs (96 to 104 atoms): 183 to 563 s each on 16 vCPUs (AMD EPYC).", "r²SCAN response to a field in VASP, 4 runs (96 to 104 atoms): 742 to 1,303 s each on 16 vCPUs (AMD EPYC).", "r²SCAN+rVV10 force constants in VASP, 4 runs (96 to 104 atoms): 412 to 605 s each on 16 vCPUs (AMD EPYC, Intel Xeon).", "r²SCAN+rVV10 elastic constants in VASP, 6 runs (96 to 104 atoms): 475 to 1,056 s each on 16 vCPUs (AMD EPYC, Intel Xeon).", "HSE06 levels in VASP, 4 runs (96 to 104 atoms): 97 to 135 s each on 16 vCPUs (AMD EPYC).", "r²SCAN optical spectrum in VASP, 4 runs (96 to 104 atoms): 302 to 648 s each on 16 vCPUs (AMD EPYC, Intel Xeon).", "r²SCAN response to a field in VASP (again, by damped steps, as the Born charges had missed their sum rule) (104 atoms): 1,266 s on 16 vCPUs (Intel Xeon)."]}